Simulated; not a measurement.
{"formula": "La2PdAgZn4", "space_group": "Amm2", "property": "orbital make-up of the electronic states", "method": {"name": "r²SCAN, with Löwdin's projections of the states", "program": "our DFT code", "known_error": "In our tests on 61 crystals, our DFT code and VASP agreed within 0.05 eV on a centre and 1 point on a share nine times in ten, but another choice of orbitals often changes a share by 10 to 60% of itself, and typically moves a centre by 0.1 eV, or by 0.3 for an early metal's d and 0.7 for a metal's p."}, "notes": ["Our DFT code projects the states on free atoms' orbitals, made orthogonal by Löwdin's method, and our own script averages over energy, so counts and shares are approximate.", "A shell's centre is the mean energy of the middle 80% of its filled states, over all its element's atoms, and its marks are the means around their 10% and 90% points. Its count includes its share of the bonds, so a formally empty shell has one too.", "In our tests against measurement (in arXiv:1505.05245 and arXiv:2007.11150), r²SCAN put the d states of Zn and Cd 1.6 to 3.2 eV too high.", "Energies are from the Fermi level, and states are counted down to −12 eV, or −17 for La 5d and Zn 3d. A shell may have gaps between its marks, so its centre is a mean and needn't be a level. Weight in a distant band can pull a mark far out, and the centre too.", "Densities of states are of both spins, and are converged to about 5%, except beside narrow peaks and in dips. Those at the Fermi level are averaged over about 0.1 eV, so beside a steep edge they take in its tail.", "The d shell of La is wide enough to take in part of the neighbours' states, so its weight in the filled states and at the Fermi level can be too high.", "The f shell of La is empty in the free atom, so its count is mixed in from other states, and its weight in the filled states and at the Fermi level depends much on the projection."], "caution": "Some of these results are doubtful; see the notes after them.", "structure": {"cell": {"a": 7.032, "b": 4.587, "c": 10.037}, "sites": [["La", "2a", 0, 0, 0], ["La", "2b", 0.5, 0, 0.1666], ["Pd", "2a", 0, 0, 0.2856], ["Ag", "2b", 0.5, 0, 0.8721], ["Zn", "4c", 0.1828, 0, 0.711], ["Zn", "4c", 0.3114, 0, 0.4506]], "relaxed_in": "r²SCAN", "starting_structure": "a calculated one from the Open Quantum Materials Database"}, "values": {"filled_shells": {"La 5d": {"electrons_per_atom": 2.8, "centre_eV": -2.25, "lower_mark_eV": -5.9, "upper_mark_eV": -0.3}, "La 4f": {"electrons_per_atom": 0.2, "centre_eV": -1.59, "lower_mark_eV": -5.2, "upper_mark_eV": -0.2}, "Pd 4d": {"electrons_per_atom": 9.4, "centre_eV": -3.22, "lower_mark_eV": -4.3, "upper_mark_eV": -2.2}, "Ag 4d": {"electrons_per_atom": 9.7, "centre_eV": -5.49, "lower_mark_eV": -6.4, "upper_mark_eV": -4.7}, "Zn 3d": {"electrons_per_atom": 10.0, "centre_eV": -7.36, "lower_mark_eV": -7.7, "upper_mark_eV": -7.0}}, "states_at_the_fermi_level_per_eV_per_atom": 0.47, "mean_states_per_eV_per_atom_in_ranges_from_the_fermi_level": {"−1.5 to 0 eV": 0.45, "−0.3 to 0 eV": 0.54, "0 to 0.3 eV": 0.53, "0 to 1.5 eV": 0.53}, "shares_at_the_fermi_level_percent": {"La 5d": 47, "La 4f": 6, "Pd 4d": 3, "Ag 4d": 1, "Zn 3d": 1, "the rest": 42}, "states_at_the_fermi_level_per_eV_per_atom_of_its_element": {"La 5d": 0.87, "La 4f": 0.12, "Pd 4d": 0.12, "Ag 4d": 0.035, "Zn 3d": 0.008}}, "ground_state": {"method": "r²SCAN", "program": "our DFT code", "energy_above_hull_meV_per_atom": 22, "magnetic_order": "none"}, "notes_on_the_results": {"notes": ["Within 1.5 eV of the Fermi level the density of states, per eV and atom and averaged over about 0.1 eV, is highest (0.79) at +0.70 eV. It stays above half of that from −0.93 to +0.88 eV. Within 1.5 eV of the Fermi level it is lowest (0.31) at −1.40 eV.", "The rest of the states lies in shells that aren't named, such as most elements' outer s, or in no orbital, as between the atoms. At the Fermi level it is so large that the named shells are a poor description. Most metals' empty p shells aren't projected on, so their neighbours' counts and shares take in part of that weight."]}, "run_times": {"this_property": ["Our DFT code, r²SCAN single point with density of states (8 atoms, 405 k-points, 2,560-point k-mesh for the density of states): 56 s on 16 vCPUs (AMD EPYC)."]}}